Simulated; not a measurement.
{"formula": "K2NaVS4", "space_group": "Pmn2_1", "property": "refractive index and optical absorption", "method": {"name": "r²SCAN+rVV10 by independent particles, moved to HSE06's gap, without excitons, local fields, phonons or spin–orbit coupling", "program": "dft", "known_error": "In our tests on 54 crystals with direct gaps over 1.2 eV, it missed the refractive index measured below the gap by 3% on average, while Abbe numbers were about a quarter too high, and absorption near the edge was often only half the measured."}, "notes": ["The onsets share the error of HSE06's gap. We have no test on such crystals, and in our tests on other compounds of early transition metals HSE06 was usually wider than the measured gap, mostly an edge of absorption, by 0.4 to 1.0 eV.", "The remaining notes are on the crystal's structure and ground state.", "The gap in r²SCAN+rVV10 is typically 20 to 30% too narrow, by our tests."], "values": {"refractive_index_at_long_wavelengths": 2.12, "electronic_permittivity": 4.48, "refractive_index_at_589_nm": 2.36, "refractive_index_at_589_nm_by_polarisation": {"along a": 2.37, "along b": 2.35, "along c": 2.37}, "birefringence_at_long_wavelengths": 0.012, "birefringence_at_589_nm": 0.025, "abbe_number": null, "onset_of_direct_absorption_at_1_per_μm_eV": 2.59, "onset_above_band_gap_eV": 0.18, "onset_of_direct_absorption_at_10_per_μm_eV": 2.75, "direct_absorption_at_589_nm_per_μm": 0, "efficiency_of_an_ideal_solar_cell_0.5_μm_thick_by_direct_absorption_percent": 10.4}, "structure": {"cell": {"a": 8.849, "b": 7.248, "c": 7.052}, "sites": [["K", "4b", 0.2491, 0.2103, 0], ["Na", "2a", 0, 0.7369, 0.0269], ["V", "2a", 0, 0.1985, 0.5305], ["S", "2a", 0, 0.041, 0.2715], ["S", "2a", 0, 0.999, 0.7548], ["S", "4b", 0.1999, 0.3639, 0.5522]], "relaxed_in": "r²SCAN+rVV10", "starting_structure": "a calculated one from the Alexandria database"}, "ground_state": {"method": "r²SCAN+rVV10", "program": "dft", "energy_above_hull_meV_per_atom": 62, "magnetic_order": "none"}, "notes_on_the_results": {"notes": ["Every transition is moved up by 0.74 eV, which makes the least direct gap 2.41 eV, as in HSE06. That is also its band gap.", "The transition across r²SCAN+rVV10's least direct gap, at Γ, is forbidden or nearly so: its Kane energy 2|p|²/m is under 0.01 eV. No transition at that point up to 3.0 eV higher has a mean Kane energy of 1 eV.", "Some polarisation reaches 1 per μm at 2.53 eV, and at 2.72 eV all of them do, a spread of 0.19 eV. By axis, it is first reached at 2.53 eV along a, 2.72 eV along b and 2.64 eV along c.", "Up to 9 eV, the mean ε₂, smoothed by 0.1 eV, has peaks of 5.4 at 3.0 eV, 5.7 at 4.0 eV and 4.8 at 6.0 eV.", "The mean index rises by 0.4045 from 656 to 486 nm, for an Abbe number of 3.4, which doesn't count, since the crystal absorbs at or near those wavelengths.", "Sunlight (AM1.5G) offers 7.4 mA/cm² above the band gap of 2.41 eV, of which a film 500 nm thick on a mirror, with no reflection at its front, absorbs 5.4. With only the radiative loss of a perfect absorber with that gap, a film's efficiency would be 10.4%."]}, "run_times": {"this_property": ["HSE06 single point with band energies (16 atoms, 24 k-points, bands at 5 k-points): 44 s on 16 vCPUs (Intel Xeon).", "r²SCAN+rVV10 single point with independent-particle optics (16 atoms, 36 k-points, 18-point k-mesh for the optics, 155 bands, k·p interpolation between the k-points): 1.7 min on 4 vCPUs (Intel Xeon).", "r²SCAN+rVV10 single point with independent-particle optics (16 atoms, 36 k-points, 1 k-point for the optics, 40 empty bands): 81 s on 4 vCPUs (Intel Xeon).", "Together these used 24 vCPU-minutes."]}}